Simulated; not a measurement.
{"formula": "Ir4SiP", "space_group": "P4/mmm", "property": "electric field gradients and quadrupole couplings", "method": {"name": "r²SCAN", "program": "dft", "known_error": "These runs use's own PAW data, which differ from the ground state's."}, "notes": ["The gradients are for atoms at rest. Vzz is the tensor's principal value of largest size. A coupling is the size of eQVzz/h, for the isotope's tabulated quadrupole moment Q (Stone, IAEA, INDC(NDS)-0833, 2021).", "Spin–orbit coupling is left out, which can move the gradients at and beside Ir. In our tests it moved some heavy elements' by next to nothing, and Bi's in Bi₂Se₃ by over half."], "caution": "Some of these results are doubtful; see the notes after them.", "values": {"sites": {"Ir": {"Vzz_1e21_V_per_m2": 2.77, "asymmetry": 0.96, "Vzz_axis": "at right angles to c", "isotope": "191Ir", "quadrupole_coupling_size_MHz": 54.7, "highest_NQR_line_MHz": 31.3}, "Si": {"Vzz_1e21_V_per_m2": -0.04}, "P": {"Vzz_1e21_V_per_m2": 0.2, "asymmetry": 0.0}}}, "structure": {"cell": {"a": 3.942, "c": 5.582}, "sites": [["Ir", "4i", 0, 0.5, 0.2533], ["Si", "1a", 0, 0, 0], ["P", "1d", 0.5, 0.5, 0.5]], "relaxed_in": "r²SCAN", "starting_structure": "a calculated one from the Open Quantum Materials Database"}, "ground_state": {"method": "r²SCAN", "program": "dft", "energy_above_hull_meV_per_atom": 0, "magnetic_order": "none"}, "notes_on_the_results": {"notes": ["By Löwdin's projections in the DFT code, Ir's d orbitals hold 8.10 electrons, and dxy + dx²−y² − (dxz + dyz)/2 − dz² is +0.04, with z along the axis of Vzz. These counts move charge from anions to cations, so they compare only between sites with like neighbours, and to about 0.03 electron. A positive imbalance makes Vzz more positive, but uneven p orbitals, which aren't counted, often outweigh it.", "The gradient at Ir is less sure than the known error says.", "At Si and P, a coarser mesh of k-points may change the gradient by up to a quarter, or by 0.04 × 10²¹ V/m² where it is small.", "At Si the asymmetry comes out as 0.00. Only Vzz is given as a value, and it shows only that the gradient is near zero, since in a metal so small a one may be mostly the k-mesh's noise.", "Where the asymmetry is near 1, Vzz's sign and axis say little."]}, "run_times": {"this_property": ["r²SCAN single point with electric field gradients (6 atoms, 4,500 k-points): 83 s on 4 vCPUs (Intel Xeon).", "r²SCAN single point with electric field gradients on a coarser k-mesh as a check (6 atoms, 2,048 k-points): 10 s on 4 vCPUs (Intel Xeon).", "r²SCAN single point (6 atoms, 972 k-points): 13 s on 4 vCPUs (AMD EPYC).", "Together these used 7.1 vCPU-minutes."]}}